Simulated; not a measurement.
{"step": "Ir(acac)(CO)2* → Ir(CO)2* + acac*", "covered_by": "CH3*, 10 in the cell, or 6.2 a nm²", "abbreviations": {"acac": "acetylacetonate, C5H7O2"}, "face": "Ir(111)", "about": "Part of a network of reactions for the thermal atomic layer deposition of Ir on itself. The slab was cut from the crystal at rev-vdW-DF2's lattice (a = 3.859 Å), and is 11.1 Å thick, with its lowest 67% of atoms held. In rev-vdW-DF2's tests of this slab with Cl, CO and an adatom, a finer k-mesh than the energies' moved an energy of adsorption by up to 0.02 eV (1.0%), a wider cell (where the site was the same) by 0.05 eV (2.3%), and more held layers by 0.06 eV (2.9%), where the percentages are of those energies' mean size.", "method": "Plane-wave PAW DFT in our DFT code. rev-vdW-DF2 made the structures and vibrations, from starts that learned potentials proposed, and r²SCAN+rVV10, optB88-vdW and RPBE are single points on those structures. optB88-vdW is close kin to rev-vdW-DF2, so their agreement shows little. RPBE has no dispersion, so it binds large fragments too weakly, to the slab and to each other. A star marks what is adsorbed. Energies are electronic, with no zero-point energy unless they say so. PET-MAD ran with D3 dispersion. The slab is Ir150, with its lowest 100 atoms held, in a cell of 1.61 nm² by 30 Å, with a dipole correction. Its k-mesh is 2×2 shifted for structures and 3×3 shifted for energies, which are extrapolated from a Gaussian smearing of 0.2 eV. Each energy had a search for lower electronic states. rev-vdW-DF2's also tested for a magnet, and the other methods have spin only where it found one. In a bond or a structure the slab's atoms are marked (s) and the layer's (l), and z is from the slab's highest atom under the layer alone. Atoms count as bonded within 1.22 times the sum of their covalent radii plus 0.1 Å, and hollows of different stacking aren't told apart. Wavenumbers are with the slab held still, so by the reduced mass the stretch of a bond to one of its atoms is too low, by up to about half where that atom is much the lighter. The layer is held still too, so the stretch of a heavy atom's bond to one of its light atoms can be several times too low. The layer's copies are spectators, and whatever the equation names is added to them. Every structure has that same count, which stay whole on the slab but are arranged anew, and its energy is taken against the layer alone, as its own search arranged it, which needn't be the lowest way. What is added can squeeze the spectators into the rest of a small cell, which can cost more than on a wide face at this coverage. Only a metal atom that is added, bare or in a complex, may bond to spectators, and not if one of its ligands is their like. Any other bond to one counts as another species, and so as another step. Whether such a layer would form, or last at a process's temperature, isn't tested here. Each reactant and product is at its lowest found, in a cell of its own with the whole layer. But Ir(acac)(CO)2* was sought by landing the free molecule, so a lower form may lie behind a barrier. A path may pass through such a form, and the values still count from the given one.", "the_layer_alone_in_rev-vdW-DF2": {"copies_by_their_bonds": {"C to 1 Ir": 10}}, "search": "The learned potential PET-MAD began 32 scans, tried tops in 96 further arrangements of the spectators, and refined the lowest. DFT tried 3 of its lowest paths, and a lower one may exist. Moves between sites, of the spectators too, are taken to be faster than the step.", "known_errors": ["Against 15 barriers of small molecules on Ru, Rh, Ir and NiAl, derived from measurements (three are those of functionals that match molecular beams, one of them RPBE), the mean absolute error was 0.41 eV (46% of the mean size) in rev-vdW-DF2, 0.50 (55%) in r²SCAN+rVV10, 0.35 (39%) in optB88-vdW and 0.16 (18%) in RPBE. On average rev-vdW-DF2 put the 7 from the gas 0.56 eV (77%) too low, the 5 splittings on the surface 0.29 eV (31%) too low and the 3 recombinations 0.28 eV (22%) too high. In rev-vdW-DF2, 29 differences between them of over 0.2 eV (0.87 on average) were 58% off, and 86% had the right sign. So rev-vdW-DF2 missed our pass mark (0.2 eV and 25%, with differences under 50% off and 85% right in sign). RPBE met it. Trends between faces are barely tested. No measured case had a halogen, a precursor or a large ligand, or was on Mo or a silicide.", "In all 26 whole reactions that were checked against tabulated enthalpies (of metal halides, carbonyls and RuO₄), all four methods put the way from the gaseous precursor to the film too far uphill, by a mean 1.6 to 1.9 eV a molecule (47% to 57% of the mean size). Their spread doesn't show this error, and how it's shared among the steps is unknown.", "That check is of clean faces. Among spectators only two values were checked, water's binding among O on Ru and CO's barrier to burning among O on Rh (with 0.44 of a layer, against the measured 0.5), and the mean absolute error was 0.18 eV (20% of the mean size) in rev-vdW-DF2, 0.33 (37%) in r²SCAN+rVV10, 0.18 (21%) in optB88-vdW and 0.27 (30%) in RPBE. These are too few for a pass.", "A lower arrangement may exist. A fragment that is no step's reactant has seldom had such a start.", "Of 161 random states and tops on covered faces, a search twice as long from another seed found one lower by over 0.1 eV for 29 (18%), by 1.12 eV at most, and only a higher one for 25. It found one for 1 of the 2 that had none.", "In 14 random cases with no spin in the narrower cells, VASP's r²SCAN+rVV10 gave the saddles' heights over their two ends within 0.008 eV of this program's on average (1.0% of their mean size), and 0.04 eV at worst."], "outcome": "The top is a saddle that was converged on DFT's forces, with a negative curvature along its mode. DFT relaxations from its two sides gave the structures before and after it. Those could stop at 0.05 eV/Å, so either may be a shelf and no true minimum. It's the highest point of a path of several stages, not all of which DFT followed.", "top_above_the_reactants_eV": {"covered": {"rev-vdW-DF2": 1.94, "r²SCAN+rVV10": 1.85, "optB88-vdW": 2.07, "RPBE": 2.97, "range": "1.12 eV, 51% of their mean size (0.22 eV without RPBE)"}, "clean": {"rev-vdW-DF2": 1.16, "r²SCAN+rVV10": 1.17, "optB88-vdW": 1.21, "RPBE": 1.47}}, "top_above_the_free_molecule_eV": {"covered": {"rev-vdW-DF2": 0.24, "r²SCAN+rVV10": -0.51, "optB88-vdW": 0.39, "RPBE": 4.1, "range": "4.61 eV, 352% of their mean size (0.90 eV without RPBE)", "signs": "differ"}, "clean": {"rev-vdW-DF2": -1.83, "r²SCAN+rVV10": -2.4, "optB88-vdW": -1.79, "RPBE": 0.5}}, "rise_of_the_top_from_the_clean_face_eV": {"rev-vdW-DF2": 2.06, "r²SCAN+rVV10": 1.89, "optB88-vdW": 2.18, "RPBE": 3.6, "range": "1.71 eV, 70% of their mean size (0.29 eV without RPBE)", "signs": "agree"}, "entrance": {"about": "A rough estimate of what it costs to get through the layer. PET-MAD pressed the molecule through the layer onto the slab and lifted it off in several ways, and DFT relaxed only the highest point of the lowest one or two, with the height of its centre held and springs that keep its bonds from stretching far, which can raise it. A point whose layer then moved by over 0.8 Å is passed over, so the easiest way in may be lower. It lay 2.0 Å from the slab. That is no saddle, it includes any rearranging of the layer, and the factor has no entropy. In rev-vdW-DF2 it takes 3.2 eV/Å to hold it there, so it's on a steep slope, and the top lies elsewhere.", "above_the_free_molecule_eV": {"rev-vdW-DF2": 0.15, "r²SCAN+rVV10": 0.01, "optB88-vdW": -0.18, "RPBE": 2.26, "range": "2.44 eV, 375% of their mean size (0.33 eV without RPBE)", "signs": "differ"}, "°C": [200, 300, 400], "log10_Boltzmann_factor": {"rev-vdW-DF2": [-1.6, -1.3, -1.1], "r²SCAN+rVV10": [-0.1, -0.1, -0.1], "optB88-vdW": [0.0, 0.0, 0.0], "RPBE": [-24.1, -19.9, -16.9], "range": [24.1, 19.9, 16.9], "range_without_RPBE": [1.6, 1.3, 1.1]}}, "rates": {"about": "By transition-state theory, at kT/h over the highest in free energy of the top and the two sides, with no tunnelling, diffusion or count of equivalent paths. Where two fragments meet, a constant is per site, and is to be multiplied by both coverages. The adsorbate's atoms vibrate harmonically on a rigid slab, with imaginary modes and those under 50 cm⁻¹ raised to that, which understates the entropy of what is loosely bound. They leave out the layer's own vibrations and the entropy of its arrangements. The products apart have no energy here, so no rise to them is counted.", "°C": [200, 300, 400], "forward": {"rev-vdW-DF2_zero_point_change_to_the_top_eV": -0.07, "rev-vdW-DF2_prefactor_over_the_top_at_300_°C_per_s": "9.7e+12", "log10_rate_constant_per_s": {"rev-vdW-DF2": [-7.0, -3.5, -1.0], "r²SCAN+rVV10": [-6.0, -2.7, -0.3], "optB88-vdW": [-8.4, -4.6, -2.0], "RPBE": [-17.9, -12.5, -8.7], "range": [11.9, 9.8, 8.4], "range_without_RPBE": [2.4, 1.9, 1.7]}}, "from_the_gas": {"about": "Of an ideal gas that is trapped at every collision, and then either leaves or takes this step, on 15 sites a nm². It assumes a free way to where the path begins, which may be a ready hole in the layer, so the real chance may be orders of magnitude lower, as by the entrance's factor.", "collisions_per_site_and_s_at_10_Pa": [4300.0, 3900.0, 3600.0], "log10_chance_per_collision_if_the_way_in_is_free": {"rev-vdW-DF2": [-9.2, -8.8, -8.4], "r²SCAN+rVV10": [-1.3, -2.2, -2.8], "optB88-vdW": [-10.9, -10.1, -9.5], "RPBE": [-50.4, -42.7, -37.3], "range": [49.1, 40.5, 34.5], "range_without_RPBE": [9.6, 7.9, 6.7]}}}, "in_rev-vdW-DF2": {"apart": {"Ir(acac)(CO)2*": "Ir to 3 Ir; C to 1 Ir (×2)"}, "along_the_path": {"before": {"eV_against_the_top_on_the_structures_mesh": -0.23, "parting_Ir1–O7_Å": 2.12, "bonded": "Ir to 2 Ir; C to 1 Ir (×2); O to 1 Ir (×2)"}, "top": {"eV_against_the_top_on_the_structures_mesh": 0.0, "parting_Ir1–O7_Å": 2.65, "bonded": "Ir to 2 Ir; C to 1 Ir (×2); O to 1 Ir (×2)"}, "after": {"eV_against_the_top_on_the_structures_mesh": -0.68, "parting_Ir1–O7_Å": 3.58, "bonded": "Ir to 3 Ir; C to 1 Ir (×2); O to 1 Ir (×2)"}}, "at_the_top": {"bonds_to_the_slab_Å": {"Ir1–Ir(s)": [2.59, 2.74], "C6–Ir(s)": [2.2], "O7–Ir(s)": [2.06], "C8–Ir(s)": [2.1], "O15–Ir(s)": [2.13]}, "own_bonds_Å": {"C2–C6": 1.52, "C6–O7": 1.39, "C6–C8": 1.55, "C8–C10": 1.48, "C10–C11": 1.5, "C10–O15": 1.25, "Ir1–C16": 1.81, "C16–O17": 1.16, "Ir1–C18": 1.88, "C18–O19": 1.16}, "bader_charge_e": -0.53, "bader_charges_e": {"Ir1": 0.45, "C2": 0.03, "C6": 0.43, "O7": -0.98, "C8": -0.12, "C10": 0.84, "C11": 0.0, "O15": -1.07, "C16": 0.95, "O17": -1.11, "C18": 0.95, "O19": -1.11}, "work_function_eV": {"the_layer_alone": 4.96, "with_it": 4.62}, "wavenumbers_cm-1": "45i 46 53 65 66 77 88 102 121 136 172 176 221 226 234 262 287 343 374 383 405 430 440 475 516 552 567 573 612 674 754 859 887 947 971 985 1009 1082 1104 1173 1262 1330 1340 1396 1408 1415 1426 1531 1939 1990 2928 2939 2999 3000 3033 3049 3055", "to_the_nearest_spectators_Å": ["H4–H(l) 1.98", "O15–H(l) 2.05", "H5–H(l) 2.19"], "structure_Å": "Ir1 0.00 0.00 2.15; C2 -4.51 0.84 3.16; H3 -3.84 0.79 4.04; H4 -5.35 1.49 3.40; H5 -4.88 -0.18 2.97; C6 -3.72 1.34 1.96; O7 -2.57 0.57 1.82; C8 -3.35 2.85 1.95; H9 -4.11 3.40 2.51; C10 -2.04 3.08 2.62; C11 -2.00 3.27 4.10; H12 -2.57 2.48 4.61; H13 -2.49 4.23 4.34; H14 -0.97 3.29 4.47; O15 -0.94 3.13 2.01; C16 1.59 -0.32 2.95; O17 2.57 -0.52 3.54; C18 -0.94 -0.44 3.71; O19 -1.51 -0.65 4.70; Ir(s) -0.54 -1.40 -0.15; Ir(s) 0.80 0.94 -0.14; Ir(s) -4.68 1.01 0.01; Ir(s) -1.96 0.89 -0.12; Ir(s) -3.35 3.36 -0.09; Ir(s) -0.64 3.31 -0.09; H(l) -7.13 1.08 2.62; H(l) 0.33 4.68 2.44; H(l) -5.01 -2.26 2.29"}}, "notes": ["In RPBE the reactant lies above the free molecule at this structure, so barriers and rates from that state mean little there."], "run_times": ["a search for a fragment's layers with the learned potential PET-MAD (250 atoms): 11,348 s on 16 vCPUs (AMD EPYC).", "anneals by molecular dynamics, and relaxations with a learned potential, and not DFT (190 atoms): 142 s on one shared H100.", "relaxations with a learned potential, and not DFT (190 atoms): 3 s on one shared H100.", "rev-vdW-DF2 relaxation of a slab in our DFT code, 4 runs (190 atoms): 348 to 913 s each on 16 vCPUs (AMD EPYC, Intel Xeon).", "a run of our DFT code that needed more memory, 2 runs (190 atoms): 370 to 576 s each on 16 vCPUs (AMD EPYC).", "rev-vdW-DF2 single point on a slab in our DFT code, with a search for lower electronic states, 3 runs (190 to 209 atoms): 1,045 to 1,709 s each on 32 vCPUs (AMD EPYC, Intel Xeon).", "a search for a fragment's poses with the learned potential PET-MAD (169 atoms): 3,458 s on 16 vCPUs (AMD EPYC).", "a search for a step's saddles with the learned potential PET-MAD, 2 runs (169 to 209 atoms): 4,315 to 5,419 s each on 16 vCPUs (AMD EPYC, Intel Xeon).", "a search for a fragment's poses among spectators with the learned potential PET-MAD (209 atoms): 2,350 s on 16 vCPUs (Intel Xeon).", "rev-vdW-DF2 search for a saddle and its ends in our DFT code, with the learned potential PET-MAD choosing the steps (209 atoms): 5,200 s on 16 vCPUs (AMD EPYC).", "r²SCAN+rVV10 single point on a slab in our DFT code, with a search for lower electronic states (190 atoms): 597 s on 16 vCPUs (AMD EPYC).", "optB88-vdW single point on a slab in our DFT code, with a search for lower electronic states (190 atoms): 308 s on 16 vCPUs (Intel Xeon).", "RPBE single point on a slab in our DFT code, with a search for lower electronic states (190 atoms): 218 s on 16 vCPUs (AMD EPYC).", "rev-vdW-DF2 single point on a slab in our DFT code, with a search for lower electronic states (190 atoms): 106 s on 16 vCPUs (Intel Xeon).", "r²SCAN+rVV10 single point on a slab in our DFT code, with a search for lower electronic states (209 atoms): 603 s on 32 vCPUs (Intel Xeon).", "optB88-vdW single point on a slab in our DFT code, with a search for lower electronic states (209 atoms): 178 s on 32 vCPUs (AMD EPYC).", "RPBE single point on a slab in our DFT code, with a search for lower electronic states (209 atoms): 161 s on 32 vCPUs (AMD EPYC).", "rev-vdW-DF2 force constants of an adsorbate by finite differences in our DFT code, 4 runs (209 atoms): 1,788 to 4,999 s each on 16 vCPUs (AMD EPYC, Intel Xeon)."]}